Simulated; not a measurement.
{"formula": "Mg2SiO4", "space_group": "Imma", "property": "point defect", "of": {"defect": "P on Si's site"}, "method": {"name": "DD-RSH-CAM supercell at one k-point, with the atoms held where r²SCAN left them after a search in PBEsol, and corrected for its size", "program": "VASP 6.6.1, with our DFT code for the band gap and the permittivities, and pydefect 0.10.1 for the correction", "known_error": "Seventeen donors' levels were 0.19 eV from measured ones on average, but the six deeper than 0.1 eV were 0.4 off and the worst 1.7."}, "notes": ["Charges from +1 to −1 were calculated, in a supercell of 112 atoms whose images lie 10.0 Å apart. There, at one mean-value k-point, away from Γ, VASP relaxed nine defect structures with PBEsol, and then, with r²SCAN, the best at each charge that the defect held. A relaxation stops, often at its first step in the second functional, once it is predicted to gain under 4 meV more in the first or 8 meV in the second, and that gain is counted. One that runs out of steps may have up to 50 meV left. The size correction (after Kumagai and Oba) uses a static permittivity of 7.4 to 7.9 by axis.", "Only the nearest neighbours are listed, so longer bonds may be left out.", "In our tests on nine oxides of Zn, Cd or main-group metals, DD-RSH-CAM's gap was always wider than the measured one, by 0.7 eV on average. So this gap may be too wide, and levels may lie nearer one edge or both than is given.", "The remaining notes are on the crystal's structure and ground state.", "The measured crystal that matches it was made under high pressure, and may be only metastable at normal pressure.", "A real form can lie above another if it is made at high pressure or temperature. DFT can also misrank two forms, as r²SCAN puts rutile above anatase, and hcp Co above bcc.", "The gap in r²SCAN is typically 20 to 30% too narrow, by our tests."], "caution": "Some of these results are doubtful; see the notes after them.", "structure": {"cell": {"a": 5.7, "b": 11.439, "c": 8.248}, "sites": [["Mg", "4a", 0, 0, 0], ["Mg", "4e", 0, 0.25, 0.0289], ["Mg", "8g", 0.25, 0.6275, 0.25], ["Si", "8h", 0, 0.1198, 0.3831], ["O", "4e", 0, 0.25, 0.2828], ["O", "4e", 0, 0.25, 0.7826], ["O", "8h", 0, 0.0098, 0.2553], ["O", "16j", 0.239, 0.1227, 0.4926]], "relaxed_in": "r²SCAN", "starting_structure": "a measured one from the Crystallography Open Database"}, "values": {"host_band_gap_eV": 8.85, "stable_charges": [1, -1], "transition_levels": [{"charges": "+1/-1", "above_valence_band_eV": 6.55, "below_conduction_band_eV": 2.3}]}, "ground_state": {"method": "r²SCAN", "program": "our DFT code", "energy_above_hull_meV_per_atom": 38, "magnetic_order": "none"}, "notes_on_the_results": {"notes": ["VASP then ran DD-RSH-CAM on three of the defect's structures and on the perfect cell, with the atoms held. Those are the states that were stable in r²SCAN or might become so, and the hybrid hasn't tested any other charge. The valence-band top is the perfect cell's highest level, moved by r²SCAN's step from its k-point to the true top, and the gap of 8.8 eV is DD-RSH-CAM's by our DFT code. DD-RSH-CAM's share of exact exchange falls from 100% at short range to 35% at long range, which is the inverse of the crystal's electronic permittivity, and is half way between at 0.3 Å.", "As the Fermi level rises through the gap, the defect's charge goes from +1 to −1. (+1/−1) lies 6.55 eV above the valence-band top and 2.30 eV below the conduction-band bottom. It takes more than one electron at once (negative U), and there the charge 0 lies 1.14 eV higher.", "Counting from the valence-band top, the study from r²SCAN's energies, in HSE06's gap of 6.6 eV, has (+1/−1) at 4.90 eV. That puts (+1/−1) 1.73 eV below HSE06's conduction-band bottom.", "At a charge of +1, it has 4 O at 1.54 to 1.61 Å, where Si had 4 O at 1.64 to 1.70 Å. At a charge of −1, it has 3 O at 1.59 Å, where Si had 4 O at 1.64 to 1.70 Å (of which 1 O is now 2.82 Å away), and lies 0.9 Å off the site.", "At a charge of +1, DD-RSH-CAM leaves a force of 0.9 eV/Å, net of any in the perfect cell, on an atom, so that state might gain up to some tenths of an eV by relaxing.", "The remaining notes are on the crystal's structure and ground state.", "The crystal lies 38 meV per atom above another structure of this formula, a measured one (COD 9014297) in space group Pnma."]}, "run_times": {"this_property": ["Our DFT code, r²SCAN DFPT permittivity and Born charges with their ground state (28 atoms, 32 k-points, further k-points of its own for the field's response): 10 s on 16 vCPUs (AMD EPYC).", "Our DFT code, RPA@r²SCAN dielectric matrix at one q-point with its ground state (28 atoms, 3 k-points, 1,122 empty bands, 150 eV screening cutoff): 27 s on 16 vCPUs (AMD EPYC).", "Our DFT code, DD-RSH-CAM single point (28 atoms, 32 k-points): 57 s on 16 vCPUs (AMD EPYC).", "Our DFT code, r²SCAN single point (28 atoms, 32 k-points): 9 s on 4 vCPUs (Intel Xeon 6975P-C).", "Our DFT code, HSE06 single point (28 atoms, 32 k-points): 71 s on 16 vCPUs (AMD EPYC).", "Our DFT code, r²SCAN single point with band energies (28 atoms, 75 k-points, bands at 4 k-points): 12 s on 4 vCPUs (Intel Xeon 6975P-C).", "Our DFT code, r²SCAN DFPT Γ-point phonons, permittivity and Born charges with their ground state (28 atoms, 32 k-points, further k-points of its own for the field's response): 82 s on 4 vCPUs (AMD EPYC 9R05).", "pydefect, finite-size charge corrections, 10 runs: 2 to 4 s each on 4 vCPUs (Intel Xeon), summing to 24 s.", "Its runs, timed or not, include those on the perfect crystal, and the semilocal search for the defect's structures."]}}